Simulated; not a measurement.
{"formula": "SnVSbO6", "space_group": "P-31c", "property": "refractive index and optical absorption", "method": {"name": "r²SCAN+U by independent particles, moved to HSE06's gap, without excitons, local fields, phonons or spin–orbit coupling", "program": "dft", "known_error": "We have no test on magnets, and in our tests on 54 other crystals with direct gaps over 1.2 eV, it missed the refractive index measured below the gap by 3% on average."}, "notes": ["HSE06 can hold up moments and open a false gap in a compound that is really a metal, as many with one d electron or a mixed valence are.", "The onsets share the error of HSE06's gap. In our tests on seven magnetic oxides of Ti or V, HSE06's gap was 0.9 to 2.2 eV wider than the measured one.", "The remaining notes are on the crystal's structure and ground state.", "In our tests on oxides, the gap in r²SCAN with a U missed measured ones by 0.5 eV on average, and was about as often too wide as too narrow.", "r²SCAN+U can choose the wrong magnetic order, or give one to a crystal that really has none."], "caution": "Some of these results are doubtful; see the notes after them.", "structure": {"cell": {"a": 5.124, "c": 8.873}, "sites": [["Sn", "2b", 0, 0, 0], ["V", "2c", "1/3", "2/3", 0.25], ["Sb", "2d", "2/3", "1/3", 0.25], ["O", "12i", 0.0036, 0.3424, 0.6301]], "relaxed_in": "r²SCAN+U (U = 1 eV on V)", "starting_structure": "a calculated one from the Alexandria database"}, "values": {"refractive_index_at_long_wavelengths": 2.06, "electronic_permittivity": 4.26, "refractive_index_at_589_nm": 2.13, "refractive_index_at_589_nm_by_polarisation": {"across c": 2.18, "along c": 2.03}, "birefringence_at_long_wavelengths": 0.128, "birefringence_at_589_nm": 0.153, "abbe_number": null, "onset_of_direct_absorption_at_1_per_μm_eV": 2.89, "onset_above_band_gap_eV": 0.89, "onset_of_direct_absorption_at_10_per_μm_eV": 4.09, "direct_absorption_at_589_nm_per_μm": 0.074, "efficiency_of_an_ideal_solar_cell_0.5_μm_thick_by_direct_absorption_percent": 7.1}, "ground_state": {"method": "r²SCAN+U", "program": "dft", "energy_above_hull_meV_per_atom": 81, "magnetic_order": "antiferromagnetic"}, "notes_on_the_results": {"notes": ["Every transition is moved up by 1.08 eV, which makes the least direct gap 1.99 eV, as in HSE06. That is also its band gap.", "The transition across r²SCAN+U's least direct gap is weak: its Kane energy 2|p|²/m is 0.02 eV, as a mean over polarisations (0.03 across c and 0.00 along c). That is summed over the 2 transitions within about 0.03 eV of the lowest. The first transition at that point whose mean Kane energy is 1 eV or more lies 1.76 eV higher.", "Direct absorption that is under 1 per μm, but can still matter in a thick piece, begins at the least direct gap of 1.99 eV.", "Some polarisation reaches 1 per μm at 2.77 eV, and at 3.62 eV all of them do, a spread of 0.85 eV. By axis, it is first reached at 2.85 eV across c and 3.62 eV along c. In between, the strongest absorption falls back to 1.4 per μm, at 3.16 eV.", "Up to 9 eV, the mean ε₂, smoothed by 0.1 eV, has peaks of 1.1 at 4.2 eV and 5.1 at 8.5 eV.", "Light of 589 nm lies above the direct gap, so the index there is the real part of a complex one, which we haven't tested and which can change fast with the wavelength. The mean index rises by 0.0552 from 656 to 486 nm, for an Abbe number of 20.5, which doesn't count, since the crystal absorbs at or near those wavelengths.", "Sunlight (AM1.5G) offers 14.8 mA/cm² above the band gap of 1.99 eV, of which a film 500 nm thick on a mirror, with no reflection at its front, absorbs 4.6. With only the radiative loss of a perfect absorber with that gap, a film's efficiency would be 7.1%. That is as uncertain as the absorption near the edge.", "The shift exceeds the gap that it corrects, so the strength of the absorption near the edge is uncertain. Where that absorption is strong, the index is uncertain too, even at long wavelengths. In a magnet one shift for all transitions is crude, and those within an ion's own shell, which colour many such crystals, are missing. If p, d or f levels of Sb form a band edge, spin–orbit coupling mixes them, which can brighten a weak or forbidden transition, though not one that parity forbids, and can shrink the spread between polarisations.", "The order of its spins splits polarisations that the given structure makes alike, so the spread of the onsets is unsure, and the birefringence may owe something to that order.", "The remaining notes are on the crystal's structure and ground state.", "Another structure of this formula, one built by analogy with a form of CrSnSbO₆, in space group P4_2nm, lies 81 meV per atom below the crystal."]}, "run_times": {"this_property": ["HSE06 single point with band energies (36 atoms, 16 k-points, bands at 4 k-points, spin-polarised): 90 s on 16 vCPUs (AMD EPYC).", "r²SCAN+U single point with independent-particle optics (36 atoms, 160 k-points, 270 bands, k·p interpolation between the k-points, spin-polarised): 3.3 min on 16 vCPUs (AMD EPYC).", "r²SCAN+U single point with independent-particle optics (36 atoms, 160 k-points, 1 k-point for the optics, 65 empty bands, spin-polarised): 71 s on 16 vCPUs (AMD EPYC).", "Together these used 96 vCPU-minutes."]}}